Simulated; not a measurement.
{"formula": "NaVMo2O8", "space_group": "C2/m", "property": "band gap", "method": {"name": "HSE06, without phonons or spin–orbit coupling", "program": "dft", "known_error": "In our tests on seven magnetic oxides of Ti or V, HSE06's gap was 0.9 to 2.2 eV wider than the measured one."}, "notes": ["The least direct gap is taken within one spin.", "HSE06 can hold up moments and open a false gap in a compound that is really a metal, as many with one d electron or a mixed valence are.", "Coordinates of k are in the reciprocal axes of the conventional cell.", "The remaining notes are on the crystal's structure and ground state.", "r²SCAN+U can choose the wrong magnetic order, or give one to a crystal that really has none.", "With a U, an order of the d orbitals can distort a crystal far more than it really does."], "caution": "The crystal's structure or ground state is in some doubt; see the notes after the results.", "values": {"band_gap_eV": 2.3, "gap_type": "indirect", "valence_top_at": "zone-boundary point k = (1, 0, 0)", "conduction_bottom_at": "Γ", "least_direct_gap_eV": 2.55, "least_direct_gap_at": "zone-boundary point k = (0, 0, 0.5)", "sizes_of_the_largest_moments_within_atomic_spheres_μB": {"V": 1.52}}, "structure": {"cell": {"a": 9.026, "b": 5.745, "c": 6.743, "beta": 92}, "sites": [["Na", "2a", 0, 0, 0], ["V", "2c", 0, 0, 0.5], ["Mo", "4i", 0.3532, 0, 0.2652], ["O", "4i", 0.2179, 0, 0.4452], ["O", "4i", 0.2687, 0, 0.0338], ["O", "8j", 0.0321, 0.2423, 0.708]], "relaxed_in": "r²SCAN+U (U = 1 eV on V and 2.7 eV on Mo)", "starting_structure": "a calculated one from the Alexandria database"}, "ground_state": {"method": "r²SCAN+U", "program": "dft", "energy_above_hull_meV_per_atom": 22, "band_gap_eV": 1.25, "magnetic_order": "ferromagnetic", "kind_of_order_is_decided_in_this_method": false}, "notes_on_the_results": {"notes": ["Both edges belong to the majority spin.", "The remaining notes are on the crystal's structure and ground state.", "The crystal's relaxation moved far from the starting structure.", "The crystal's relaxation began in space group P-3m1 with 12 atoms in the primitive cell, and didn't keep that symmetry.", "The magnetic order is undecided, since the lowest states are too close to rank with confidence."]}, "run_times": {"this_property": ["HSE06 single point with band energies (12 atoms, 48 k-points, bands at 7 k-points, spin-polarised): 45 s on 16 vCPUs (Intel Xeon)."]}}